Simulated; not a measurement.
{"formula": "Zn2Si2AsP3", "space_group": "C2", "property": "point defect", "of": {"defect": "P on As's site"}, "method": {"name": "HSE06 supercell at one k-point, with the atoms held where r²SCAN left them after a search in PBEsol, and corrected for its size", "program": "VASP 6.6.1, with our DFT code for the band gap and the permittivities, and pydefect 0.10.1 for the correction", "known_error": "This sort of defect wasn't checked systematically, but donors' levels deeper than 0.1 eV were 0.3 eV from measured ones on average, and anion vacancies' 0.5 eV."}, "notes": ["Charges from +2 to −2 were calculated, in a supercell of 48 atoms whose images lie 10.1 Å apart. There, at one k-point, VASP relaxed 14 defect structures with PBEsol, and then, with r²SCAN, the best at each charge that the defect held. A relaxation stops, often at its first step in the second functional, once it is predicted to gain under 4 meV more in the first or 8 meV in the second, and that gain is counted. One that runs out of steps may have up to 50 meV left. The size correction (after Kumagai and Oba) uses a static permittivity of 11.5 to 11.6 by axis.", "VASP then ran HSE06 on one of the defect's structures and on the perfect cell, with the atoms held. Those are the states that were stable in r²SCAN or might become so, and the hybrid hasn't tested any other charge. The valence-band top is the perfect cell's highest level, moved by r²SCAN's step from its k-point to the true top, and the gap of 1.9 eV is HSE06's by our DFT code.", "An electron that might trap itself beside it wasn't sought. Only the nearest neighbours are listed, so longer bonds may be left out.", "The remaining notes are on the crystal's structure and ground state.", "The gap in r²SCAN is typically 20 to 30% too narrow, by our tests."], "values": {"host_band_gap_eV": 1.9, "stable_charges": [0], "transition_levels": []}, "structure": {"cell": {"a": 11.867, "b": 5.424, "c": 5.443, "beta": 116.99}, "sites": [["Zn", "4c", 0.1287, 0, 0.8704], ["Si", "4c", 0.1269, 0.5136, 0.3824], ["As", "2a", 0, 0.2698, 0], ["P", "2b", 0, 0.7427, 0.5], ["P", "4c", 0.2499, 0.7595, 0.268]], "relaxed_in": "r²SCAN", "starting_structure": "a calculated one from the Materials Project"}, "ground_state": {"method": "r²SCAN", "program": "our DFT code", "energy_above_hull_meV_per_atom": 4, "magnetic_order": "none"}, "notes_on_the_results": {"notes": ["The defect is neutral at every Fermi level, with no level found in the gap. No positive state was found to be stable in the gap. No negative state was found to be stable in the gap.", "Counting from the valence-band top, the study from r²SCAN's energies, in the same gap, has no level in the gap.", "At a charge of 0, it has 2 Si at 2.26 Å and 2 Zn at 2.38 Å, where As had 2 Si at 2.35 Å and 2 Zn at 2.44 Å."]}, "run_times": {"this_property": ["Our DFT code, r²SCAN single point (8 atoms, 60 k-points): 5 s on 4 vCPUs (Intel Xeon).", "Our DFT code, HSE06 single point with band energies (8 atoms, 5×5×5 k-mesh, bands at 3 k-points): 59 s on 16 vCPUs (Intel Xeon).", "Our DFT code, r²SCAN single point with band energies (8 atoms, 128 k-points, bands at 4 k-points): 8 s on 4 vCPUs (Intel Xeon).", "Our DFT code, r²SCAN DFPT Γ-point phonons, permittivity and Born charges with their ground state (8 atoms, 128 k-points, 320-point k-mesh for the field's response in a reduced basis): 3.0 min on 16 vCPUs (Intel Xeon).", "pydefect, finite-size charge corrections, 14 runs: 2 s each on 4 vCPUs, summing to 28 s.", "Its runs, timed or not, include those on the perfect crystal, and the semilocal search for the defect's structures."]}}